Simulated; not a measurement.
{"subject": "Segregation of B in place of Si to the coincidence interface of Si-terminated CoSi2(111) with Ti(0001)", "series": ["Guests in place of Si at the coincidence interface of Si-terminated CoSi2(111) with Ti(0001), in which the guest changes", "B in place of Si at the interfaces of CoSi2 (fluorite), in which the other material or the faces that meet changes"], "method": "Plane-wave PAW r²SCAN, at a cutoff of 510 eV, with no spin–orbit coupling, zero-point energy or entropy. The periodic cell has 153 sites and one guest for every 0.86 nm² of the interface, 9.9 Å from its images. Its size is fixed, and its second interface, whose atoms are held, is 15.2 Å away across the CoSi2. The learned potential PET-MAD proposed forms at the interface from 46 starts. r²SCAN relaxed 6 of those forms, mostly the likeliest to be lowest. The perfect crystal, in a cell of 96 sites, was searched likewise. Throughout, the perfect crystal included, the guest replaces one Si atom. It may prefer another sort of site, which isn't compared here. A guest beside a vacancy wasn't tried, and a large one may lie lower there. Nor was it tried on the sites of the Ti or inside that, where it may lie lower. Relaxations ran to 0.015 eV/Å, looser than the program's default, on 4 k-points with a Gaussian smearing of 0.25 eV. Each energy is a single point on 30 k-points, at a smearing of 0.15 eV, with a search for lower electronic states, extrapolated to no smearing. In those the program solves a few k-points and interpolates to the rest, which isn't its default, and the search's trials take a coarser mesh. The other cells' meshes are about as dense. The other methods are such single points on r²SCAN's lowest structures, scaled to their own volume of CoSi2: PBEsol (390 eV, lengths × 0.9993) and RPBE (390 eV, lengths × 1.0144). Neighbours are an element's atoms up to 1.25 times as far as its nearest. A Bader charge is left out where the program warned that the basins are ill-defined. A segregation energy is a form's energy less that of the guest's lowest form in the perfect crystal, so a negative one means that the interface binds it. Whether the guest would dissolve or precipitate isn't tested.", "known_errors": "In our tests on 6 cases at interfaces, twice the area moved the lowest segregation energy by 0.04 eV on average (8% of the mean size, and at most 0.11 eV), and the change in the work of separation by 0.07 eV on average (8% of the mean size, and at most 0.18 eV). Harder searches on other potentials found a form over 0.05 eV lower, in the bulk or at the interface, in none of 20 random cases, and on the faces in 4 of 20. None of those tests had a compound wire or SiO2. ", "lab_check": "Too few measurements could be compared to pass or fail our segregation energies at interfaces. Against the only one, a loosely measured enthalpy at Al's interface with Al₂O₃, r²SCAN bound the guest too weakly, by 57% of the measured size.", "clean_interface": {"method": "r²SCAN", "surface_cells_of_wire_and_partner": [7, 12], "angle_between_their_shortest_lattice_vectors_deg": 10.9, "wire_strain_percent": 0, "partner_principal_strains_percent": [-2.2, -2.2], "wire_thickness_A": 15.2, "partner_thickness_A": 9.3, "wire_atoms_in_a_full_layer": 21, "wire_atoms_added_at_the_interface": 0, "wires_outer_layers": [{"atoms": 21, "spacing_from_the_partners_first_layer_A": 2.54}], "pairs_across_the_interface": {"Co-Ti": {"shortest_A": 2.64, "within_3.43_A": {"pairs_per_nm2": 22.2, "mean_A": 2.83}}, "Si-Ti": {"shortest_A": 2.46, "within_3.25_A": {"pairs_per_nm2": 37.4, "mean_A": 2.69}}}, "a_layer_of_the_wire": "It has 3 planes, over which its values are means. The outermost plane is 1.81 Å from the partner's first layer.", "work_of_separation_J_m2": 4.07, "work_of_parting_one_layer_within_the_wire_J_m2": 3.36, "partner": "Every layer of it has distorted, by 0.51 to 0.93 Å.", "doubts": ["Some of these results are doubtful; see the notes after them."], "found_by": "learned potentials' searches over translations and the number of the wire's formula units, with the lowest forms relaxed in r²SCAN. The orientation and termination were chosen, and the interface was kept sharp.", "notes_on_the_results": {"doubts": ["It has an electronic state 0.18 eV a cell below the one in which it was relaxed."]}}, "doubts": ["Some of these results are doubtful; see the notes after them."], "in_the_perfect_crystal": [{"form": "in place of Si", "r²SCAN": {"site_without_the_guest": {"neighbours": "4 Co at a mean 2.30 Å and 6 Si at a mean 2.66 Å", "Voronoi_volume_A3": 13.5}, "guest_off_that_site_A": 0.49, "guest_to_neighbours_A": {"Co": [1.98, 2.11, 2.11, 2.12], "Si": [2.33, 2.33, 2.33]}, "guest_Voronoi_volume_A3": 10.9, "largest_move_of_the_host_A": 0.44, "guest_Bader_charge_e": -0.28}}], "at_the_interface": [{"form": "in place of Si, 0.9 Å from the plane", "such_places_per_nm2": 3.5, "r²SCAN": {"site_without_the_guest": {"neighbours": "3 Co at a mean 2.27 Å, 4 Ti at a mean 2.69 Å and 3 Si at a mean 2.64 Å", "Voronoi_volume_A3": 13.2}, "guest_off_that_site_A": 0.41, "guest_to_neighbours_A": {"Co": [2.09, 2.09, 2.18], "Ti": [2.28, 2.29, 2.34], "Si": [2.4, 2.45, 2.49]}, "guest_Voronoi_volume_A3": 10.1, "largest_move_of_the_host_A": 1.08, "guest_Bader_charge_e": -0.84, "segregation_energy_eV": -1.66}}, {"form": "in place of Si, 0.9 Å from the plane", "such_places_per_nm2": 3.5, "r²SCAN": {"site_without_the_guest": {"neighbours": "3 Co at a mean 2.27 Å, 4 Ti at a mean 2.67 Å and 3 Si at a mean 2.66 Å", "Voronoi_volume_A3": 12.9}, "guest_off_that_site_A": 0.53, "guest_to_neighbours_A": {"Co": [2.06, 2.13, 2.24], "Ti": [2.24, 2.3, 2.34], "Si": [2.33, 2.39, 2.65]}, "guest_Voronoi_volume_A3": 10.1, "largest_move_of_the_host_A": 1.07, "guest_Bader_charge_e": -0.91, "segregation_energy_eV": -1.62}}, {"form": "in place of Si, 0.8 Å from the plane (the tightest site)", "such_places_per_nm2": 1.17, "r²SCAN": {"site_without_the_guest": {"neighbours": "3 Co at a mean 2.28 Å, 4 Ti at a mean 2.64 Å and 3 Si at a mean 2.67 Å", "Voronoi_volume_A3": 12.6}, "guest_to_neighbours_A": {"Co": [2.12, 2.16, 2.2], "Ti": [2.3, 2.33, 2.35], "Si": [2.5, 2.56, 2.61]}, "guest_Voronoi_volume_A3": 10.7, "largest_move_of_the_host_A": 0.55, "guest_Bader_charge_e": -0.89, "segregation_energy_eV": -1.25}}, {"form": "in place of Si, 2.4 Å from the plane", "such_places_per_nm2": 3.5, "r²SCAN": {"site_without_the_guest": {"neighbours": "4 Co at a mean 2.30 Å, 6 Si at a mean 2.67 Å and 1 Ti at a mean 2.76 Å", "Voronoi_volume_A3": 12.9}, "guest_to_neighbours_A": {"Co": [2.08, 2.25, 2.26, 2.4], "Si": [2.48, 2.5, 2.57, 2.7, 2.74, 2.9], "Ti": [2.53]}, "guest_Voronoi_volume_A3": 12.0, "largest_move_of_the_host_A": 0.58, "guest_Bader_charge_e": -0.26, "segregation_energy_eV": -0.28}}, {"form": "in place of Si, 2.4 Å from the plane (the roomiest site)", "such_places_per_nm2": 3.5, "r²SCAN": {"site_without_the_guest": {"neighbours": "4 Co at a mean 2.34 Å and 6 Si at a mean 2.60 Å", "Voronoi_volume_A3": 13.2}, "guest_off_that_site_A": 0.54, "guest_to_neighbours_A": {"Co": [2.08, 2.09, 2.1, 2.39], "Si": [2.21, 2.21, 2.29]}, "guest_Voronoi_volume_A3": 11.0, "largest_move_of_the_host_A": 0.59, "guest_Bader_charge_e": -0.43, "segregation_energy_eV": -0.28}}, {"form": "in place of Si, 2.4 Å from the plane", "such_places_per_nm2": 1.17, "r²SCAN": {"site_without_the_guest": {"neighbours": "4 Co at a mean 2.31 Å, 6 Si at a mean 2.66 Å and 1 Ti at a mean 2.87 Å", "Voronoi_volume_A3": 13.0}, "guest_to_neighbours_A": {"Co": [2.09, 2.29, 2.29, 2.29], "Si": [2.52, 2.52, 2.52, 2.74, 2.74, 2.74], "Ti": [2.83]}, "guest_Voronoi_volume_A3": 12.1, "largest_move_of_the_host_A": 0.12, "guest_Bader_charge_e": -0.21, "segregation_energy_eV": 0.1}}], "lowest_form": {"segregation_energy_eV": {"r²SCAN": -1.66, "PBEsol": -1.55, "RPBE": -1.37}, "agreement": "The methods agree on the sign. In r²SCAN, PBEsol and RPBE the interface binds the guest. They span 0.29 eV, or 17% of the largest."}, "cohesion": {"method": "The cell is parted between its two materials by 13 Å of vacuum, with a dipole correction, and relaxed. The change in the work of separation is the guest's energy on the faces less that in its lowest form at the interface (Rice and Wang's measure), so a positive one strengthens it and a negative one embrittles it. This is ideal brittle parting, with no plasticity, and it matters only as far as the guest gathers there. r²SCAN relaxed 8 of the potential's forms on the faces. The two materials stay joined at the cell's second interface.", "lab_check": "This sort missed its lab check, of the sign of a guest's effect on adhesion. With the guest in the lowest form that counted on either face, r²SCAN (in some cases r²SCAN+rVV10) had the right sign in 12 of 13 cases where it lowers a measured adhesion, and in 6 of 11 where it raises one (3 of 11 before we found values on oxides' faces unsound, and stopped counting them). With the guest kept on the wire's face those were 9 of 13 and 9 of 11. Most of the measurements are loose, and a bare face can be far more reactive than a real one.", "doubts": ["Some of these results are doubtful; see the notes after them."], "with_the_guest_on_the_face_of_the_wire": {"form": "in place of Si, 1.2 Å beneath the outermost plane of the face of CoSi2", "r²SCAN": {"site_without_the_guest": {"neighbours": "4 Co at a mean 2.30 Å and 6 Si at a mean 2.62 Å", "Voronoi_volume_A3": 13.2}, "guest_off_that_site_A": 0.71, "guest_to_neighbours_A": {"Co": [2.08, 2.09, 2.1, 2.16], "Si": [2.19, 2.21, 2.25]}, "guest_Voronoi_volume_A3": 10.6, "largest_move_of_the_host_A": 0.63, "guest_Bader_charge_e": -0.5, "change_in_work_function_eV": -0.21, "segregation_energy_eV": -0.92}}, "with_the_guest_on_the_face_of_the_other_material": {"form": "in the outermost plane of the face of Ti, with one Si site left empty on the other face", "r²SCAN": {"site_without_the_guest": {"neighbours": "3 Co at a mean 2.27 Å and 3 Si at a mean 2.59 Å"}, "guest_to_neighbours_A": {"Ti": [2.15, 2.26, 2.29, 2.35, 2.37, 2.45, 2.48]}, "largest_move_of_the_host_A": 2.05, "change_in_work_function_eV": -0.47}}, "notes_on_the_results": {"doubts": ["In r²SCAN, PBEsol and RPBE, on the faces, the cell without the guest is magnetic, and the guest can change its moments.", "The clean CoSi2 parts more easily within itself, so this isn't where the joint would break, and its own atoms may also gain by staying on the other face."]}}, "structure": {"about": "The lowest form at the interface, relaxed in r²SCAN, in Å, from the guest outwards. The interface is normal to z.", "cell": [[9.396, 3.255, 0.0], [-7.517, 6.51, 0.0], [0.0, 0.0, 24.549]], "atoms": "B 0.00 0.00 0.00; Co 0.07 -2.06 -0.32; Co 1.81 1.03 -0.20; Co -1.85 1.10 -0.38; Ti -0.17 1.65 1.57; Ti -1.67 -0.69 1.41; Ti 0.86 -1.01 1.93; Si -1.79 -1.04 -1.21; Si 0.08 2.16 -1.15; Si 1.97 -1.04 -1.12; Si 0.10 -2.13 -2.64; Si -1.80 1.12 -2.68; Si 1.96 1.11 -2.59; Si -1.78 -3.17 0.41; Si -1.72 3.24 0.25; Si 2.08 -3.03 0.44; Ti 2.48 1.34 2.44; Si 3.77 0.10 0.42; Si -3.80 0.02 0.29; Si 1.98 3.23 0.55; Co -1.78 -1.05 -3.44; Co 0.10 2.21 -3.39; Co 1.99 -1.04 -3.39; Ti -0.89 0.09 4.06; Si 0.11 0.04 -4.18; Co -3.66 -2.14 -0.28; Co 0.16 4.36 -0.19; Ti 3.28 -1.51 2.49; Ti 0.27 -4.02 1.74; Ti -3.43 2.12 1.75; Si 0.09 -4.27 -1.11; Co 3.94 -2.11 -0.25; Si -3.71 2.24 -1.15; Si 3.76 2.21 -1.06; Ti -1.95 -2.87 3.13; Ti 0.44 3.99 2.60; Ti 1.79 -0.25 4.57; Si -3.67 -2.13 -2.62; Si 0.12 4.37 -2.57; Ti -4.13 -1.79 2.35; Ti 0.25 -2.42 4.48; Si 3.87 -2.12 -2.60; Ti 0.93 2.36 4.62; Co 0.10 -4.31 -3.39; Co -3.69 2.22 -3.40; Ti -1.95 2.98 4.17; Co 3.84 2.22 -3.34; Si -3.68 0.04 -4.16; Ti -3.55 0.53 4.25; Si -1.77 -3.22 -4.18; Si -1.78 3.29 -4.16; Si 1.97 -3.21 -4.16; Si 1.98 3.29 -4.17; Si 3.87 0.05 -4.16; Co -5.58 1.24 -0.18; Si 5.79 -1.03 -1.14; Ti 5.70 -1.17 1.59; Ti -5.56 0.41 2.38; Si -1.76 -1.05 -5.73; Si 0.12 2.20 -5.70; Si 2.00 -1.05 -5.70; Ti 2.71 -3.55 4.20; Si -5.56 1.14 -2.57; Ti -2.46 -2.10 5.46; Ti 3.92 1.73 4.77; Co 0.13 0.04 -6.48; Ti -0.86 1.51 6.51; Ti 5.03 -0.79 4.44; Co 5.76 -1.05 -3.38; Si -3.65 2.21 -5.70; Si 0.11 -4.31 -5.69; Ti 0.17 -1.02 7.12; Si 3.87 2.21 -5.67; Ti 2.04 1.15 6.91; Ti 3.10 -1.65 6.45; Co -3.64 0.04 -6.45; Co -1.76 -3.23 -6.48; Co -1.76 3.29 -6.45; Co 1.99 -3.22 -6.46; Co 2.00 3.28 -6.47; Si -1.76 1.12 -7.23; Co 3.88 0.04 -6.46; Si 0.12 -2.14 -7.23; Si 2.01 1.12 -7.27; Ti -2.95 -0.44 7.04; Ti 1.04 -3.59 6.91; Ti -3.59 2.21 6.67; Si 5.76 -1.05 -5.69; Ti -6.81 1.26 4.50; Ti 1.03 3.78 7.33; Si -3.64 -2.13 -7.23; Si 0.12 4.37 -7.23; Si 3.88 -2.13 -7.23; Ti 4.85 0.47 7.15; Si 0.15 0.03 -8.78; Ti -5.65 0.27 6.73; Ti -1.72 -3.22 8.01; Si -5.52 1.12 -7.23; Ti 5.84 -2.25 6.90; Ti 7.65 -1.40 5.16; Ti 0.62 1.73 9.17; Ti 2.21 -0.42 9.17; Si -3.62 0.04 -8.75; Ti -1.54 -0.30 9.36; Si -1.74 -3.23 -8.77; Si -1.75 3.28 -8.75; Ti -1.99 2.32 9.01; Si 2.03 -3.23 -8.76; Si 2.02 3.28 -8.77; Si 3.89 0.03 -8.77; Co -1.74 1.12 -9.54; Co 0.16 -2.15 -9.53; Co 2.02 1.11 -9.60; Ti 3.28 2.03 9.17; Ti 3.01 -2.97 9.01; Ti -4.31 0.74 9.01; Ti 0.15 -2.23 9.97; Co -3.62 -2.12 -9.52; Co 0.13 4.35 -9.52; Si -1.71 -1.05 -10.29; Co 3.90 -2.14 -9.53; Si 0.13 2.20 -10.34; Si 2.03 -1.07 -10.34; Ti 5.05 -1.28 9.36; Ti -3.52 -2.10 9.97; Ti 0.08 4.42 9.97; Co -5.49 1.11 -9.54; Si 0.13 -4.33 -10.29; Si -3.61 2.20 -10.34; Si 0.23 0.06 11.24; Si 3.91 2.21 -10.34; Ti -6.79 1.66 9.36; Si -3.45 0.06 11.30; Si 5.77 -1.04 -10.29; Si 2.03 3.20 11.24; Si 3.85 0.08 11.24; Si -1.72 -3.23 11.34; Si -1.83 3.40 11.30; Si 1.99 -3.38 11.30; Si -1.71 1.11 -11.80; Si 0.20 -2.19 -11.77; Co 0.07 2.23 11.83; Co 2.05 -1.15 11.83; Si 2.04 1.11 -11.87; Co -1.62 -1.09 11.94; Si -3.58 -2.08 -11.77; Si 0.09 4.36 -11.77; Co -3.60 2.20 11.85; Si 3.91 -2.13 -11.80; Co 0.08 -4.38 11.94; Co -5.41 -1.00 11.83; Si -5.49 1.11 -11.80; Co 5.77 -0.96 11.94"}, "notes_on_the_results": {"doubts": ["A form that counts at the interface moves three or more of the host's atoms by over 0.6 Å in this narrow cell, so its energy may depend on the coverage. ", "In r²SCAN, at the interface, the cell without the guest is magnetic, which may be an artefact."]}, "run_times": ["relaxations with the learned potential PET-MAD, which propose the guest's sites, 3 runs (96 to 153 atoms): 112 to 351 s each on 16 vCPUs (AMD EPYC, Intel Xeon).", "r²SCAN relaxation, 16 runs (96 to 153 atoms): 70 to 3,686 s each on 8 vCPUs (AMD EPYC, Intel Xeon).", "r²SCAN single point, with a search for lower electronic states, in the DFT code, 2 runs (96 atoms): 477 to 2,206 s each on 8 vCPUs (AMD EPYC, Intel Xeon).", "PBEsol stresses of the perfect crystal, for its lattice, in the DFT code (3 atoms): 6 s on 16 vCPUs (AMD EPYC).", "PBEsol single point, with a search for lower electronic states, in the DFT code, 2 runs (96 atoms): 151 to 176 s each on 8 vCPUs (AMD EPYC).", "RPBE stresses of the perfect crystal, for its lattice, in the DFT code (3 atoms): 6 s on 16 vCPUs (AMD EPYC).", "RPBE single point, with a search for lower electronic states, in the DFT code, 2 runs (96 atoms): 163 to 259 s each on 8 vCPUs (AMD EPYC, Intel Xeon).", "r²SCAN single point, with a search for lower electronic states, in the DFT code (153 atoms): 7,226 s on 16 vCPUs (AMD EPYC).", "r²SCAN single point, with a search for lower electronic states, in the DFT code, 8 runs (153 atoms): 59 to 334 s each on one H100.", "PBEsol single point, with a search for lower electronic states, in the DFT code, 3 runs (153 atoms): 27 to 45 s each on one H100.", "PBEsol single point, with a search for lower electronic states, in the DFT code, 2 runs (153 atoms): 17 to 31 s each on one H200.", "RPBE single point, with a search for lower electronic states, in the DFT code, 3 runs (153 atoms): 25 to 43 s each on one H100.", "RPBE single point, with a search for lower electronic states, in the DFT code, 2 runs (153 atoms): 24 to 29 s each on one H200.", "r²SCAN relaxation (153 atoms): 25 s on one H200.", "r²SCAN relaxation, 14 runs (153 atoms): 33 to 237 s each on one H100.", "r²SCAN single point, with a search for lower electronic states, in the DFT code (153 atoms): 63 s on one H200."]}